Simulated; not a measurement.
{"formula": "Sc3Ti2Zn3", "space_group": "Immm", "property": "electric field gradients and quadrupole couplings", "method": {"name": "r²SCAN", "program": "dft", "known_error": "In our tests on 74 crystals, none a known magnet or with a U, 83 quadrupole couplings lay typically 10% from the measured ones, but small ones can be far off, and in four salts with nearly degenerate d orbitals Fe's Mössbauer splittings were mostly 1.6 to 3 times too large."}, "notes": ["The gradients are for atoms at rest. Vzz is the tensor's principal value of largest size. A coupling is the size of eQVzz/h, for the isotope's tabulated quadrupole moment Q (Stone, IAEA, INDC(NDS)-0833, 2021). A site's number counts its element's sites in the structure's order.", "The gradients are those of the magnetic state, whose order, uneven filling of the orbitals or slight distortion can give a site a gradient or an asymmetry that the structure's symmetry forbids. Where it makes a site's atoms differ, the largest is given. An NQR line leaves out the hyperfine field of that order, which would split it.", "The remaining notes are on the crystal's structure and ground state.", "r²SCAN can give a metal moments that are too large, or that the real one lacks, and can choose the wrong order."], "caution": "Some of these results are doubtful; see the notes after them.", "structure": {"cell": {"a": 3.251, "b": 4.662, "c": 19.304}, "sites": [["Sc", "2a", 0, 0, 0], ["Sc", "4j", 0.5, 0, 0.3737], ["Ti", "4i", 0, 0, 0.2361], ["Zn", "2c", 0.5, 0.5, 0], ["Zn", "4j", 0.5, 0, 0.1224]], "relaxed_in": "r²SCAN", "starting_structure": "a calculated one from the Alexandria database"}, "values": {"sites": {"Sc1": {"Vzz_1e21_V_per_m2": -0.52, "asymmetry": 1.0, "isotope": "45Sc", "quadrupole_coupling_size_MHz": 2.77, "highest_NQR_line_MHz": 0.53}, "Sc2": {"Vzz_1e21_V_per_m2": -1.79, "asymmetry": 0.62, "Vzz_axis": "at 86° to its shortest bond (to Zn)", "isotope": "45Sc", "quadrupole_coupling_size_MHz": 9.52, "highest_NQR_line_MHz": 1.96}, "Ti": {"Vzz_1e21_V_per_m2": -2.7, "asymmetry": 0.02, "isotope": "49Ti", "quadrupole_coupling_size_MHz": 16.1, "highest_NQR_line_MHz": 3.45}, "Zn1": {"Vzz_1e21_V_per_m2": 0.72, "asymmetry": 0.31, "isotope": "67Zn", "quadrupole_coupling_size_MHz": 2.13, "highest_NQR_line_MHz": 0.627}, "Zn2": {"Vzz_1e21_V_per_m2": -1.03, "asymmetry": 0.36, "isotope": "67Zn", "quadrupole_coupling_size_MHz": 3.03, "highest_NQR_line_MHz": 0.888}}}, "ground_state": {"method": "r²SCAN", "program": "dft", "energy_above_hull_meV_per_atom": 60, "magnetic_order": "antiferromagnetic"}, "notes_on_the_results": {"notes": ["At Ti, Zn1 and Zn2, a coarser mesh of k-points may change the gradient by up to a quarter, or by 0.04 × 10²¹ V/m² where it is small.", "Where the asymmetry is near 1, Vzz's sign and axis say little.", "The remaining notes are on the crystal's structure and ground state.", "In its magnetic order, a distortion strains the crystal by up to 0.2% and shifts atoms by up to 0.02 Å, which is averaged out in the structure that is given."]}, "run_times": {"this_property": ["r²SCAN single point with electric field gradients, 2 runs (16 atoms, spin-polarised): 53 s (288 k-points) and 1.9 min (750 k-points) on 16 vCPUs (AMD EPYC)."]}}